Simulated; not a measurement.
{"formula": "Rb2LiPuI5", "space_group": "Cmc2_1", "property": "electric field gradients and quadrupole couplings", "method": {"name": "r²SCAN+U (U = 1 eV on Pu)", "program": "dft", "known_error": "In our tests on 74 crystals, none a known magnet or with a U, 83 quadrupole couplings lay typically 10% from the measured ones, but small ones can be far off, and in four salts with nearly degenerate d orbitals Fe's Mössbauer splittings were mostly 1.6 to 3 times too large."}, "notes": ["The gradients are for atoms at rest. Vzz is the tensor's principal value of largest size. A coupling is the size of eQVzz/h, for the isotope's tabulated quadrupole moment Q (Stone, IAEA, INDC(NDS)-0833, 2021). A site's number counts its element's sites in the structure's order.", "Spin–orbit coupling is left out, which can move the gradients at and beside Pu and I. In our tests it moved some heavy elements' by next to nothing, and Bi's in Bi₂Se₃ by over half.", "The gradients are those of the magnetic state, whose order, uneven filling of the orbitals or slight distortion can give a site a gradient or an asymmetry that the structure's symmetry forbids. Where it makes a site's atoms differ, the largest is given. An NQR line leaves out the hyperfine field of that order, which would split it.", "The remaining notes are on the crystal's structure and ground state.", "In our tests, r²SCAN+U put plutonium's dihalides, Pu₂Cl₅ and Pu₂Br₅ 40 to 110 meV per atom below mixtures of the metal and the trihalide. That is doubtful, since a study of the phase diagram of Pu and PuCl₃ found no lower chloride (Los Alamos report LADC-5728).", "The ground state's two gaps alone don't show whether spin–orbit coupling has inverted the bands.", "With spin–orbit coupling a gap in r²SCAN+U is usually too narrow, unless the bands are inverted, so it needn't be nearer the real one than the gap without.", "r²SCAN+U can choose the wrong magnetic order, or give one to a crystal that really has none."], "caution": "Some of these results are doubtful; see the notes after them.", "values": {"sites": {"Rb1": {"Vzz_1e21_V_per_m2": 2.19, "asymmetry": 0.97, "isotope": "87Rb", "quadrupole_coupling_size_MHz": 7.06, "highest_NQR_line_MHz": 4.04}, "Rb2": {"Vzz_1e21_V_per_m2": 1.55, "asymmetry": 0.13, "isotope": "87Rb", "quadrupole_coupling_size_MHz": 5.01, "highest_NQR_line_MHz": 2.51}, "Li": {"Vzz_1e21_V_per_m2": 0.089, "asymmetry": 0.45, "isotope": "7Li", "quadrupole_coupling_size_MHz": 0.086, "highest_NQR_line_MHz": 0.044}, "Pu": {"Vzz_1e21_V_per_m2": null}, "I1": {"Vzz_1e21_V_per_m2": -7.57, "asymmetry": 0.21, "Vzz_axis": "at 61° to its shortest bond (to Li)", "isotope": "127I", "quadrupole_coupling_size_MHz": 126, "highest_NQR_line_MHz": 37.5}, "I2": {"Vzz_1e21_V_per_m2": -9.94, "asymmetry": 0.53, "Vzz_axis": "along b", "isotope": "127I", "quadrupole_coupling_size_MHz": 165, "highest_NQR_line_MHz": 47.3}, "I3": {"Vzz_1e21_V_per_m2": -3.96, "asymmetry": 0.62, "Vzz_axis": "at 32° to its shortest bond (to Li)", "isotope": "127I", "quadrupole_coupling_size_MHz": 65.9, "highest_NQR_line_MHz": 18.6}, "I4": {"Vzz_1e21_V_per_m2": -5.14, "asymmetry": 0.64, "Vzz_axis": "along a", "isotope": "127I", "quadrupole_coupling_size_MHz": 85.5, "highest_NQR_line_MHz": 24.0}, "I5": {"Vzz_1e21_V_per_m2": -3.6, "asymmetry": 0.7, "Vzz_axis": "along a", "isotope": "127I", "quadrupole_coupling_size_MHz": 59.9, "highest_NQR_line_MHz": 16.7}}}, "structure": {"cell": {"a": 4.816, "b": 21.028, "c": 15.212}, "sites": [["Rb", "4a", 0, 0.1091, 0], ["Rb", "4a", 0, 0.1255, 0.359], ["Li", "4a", 0, 0.4457, 0.2543], ["Pu", "4a", 0, 0.2007, 0.6629], ["I", "4a", 0, 0.0459, 0.6614], ["I", "4a", 0, 0.2914, 0.0179], ["I", "4a", 0, 0.3112, 0.3101], ["I", "4a", 0, 0.3531, 0.677], ["I", "4a", 0, 0.5031, 0.412]], "relaxed_in": "r²SCAN+U (U = 1 eV on Pu)", "starting_structure": "a calculated one from the Alexandria database"}, "ground_state": {"method": "r²SCAN+U", "program": "dft", "energy_above_hull_meV_per_atom": 0, "magnetic_order": "ferromagnetic", "kind_of_order_is_decided_in_this_method": false}, "notes_on_the_results": {"notes": ["In 10²¹ V/m², Vzz comes out as +7.61 (asymmetry 0.17) at Pu. That isn't given as a value, since the f shell may be partly filled, and this calculation can't be relied on for which of its orbitals are filled.", "By Löwdin's projections, I1's p orbital along the axis of Vzz holds 1.88 electrons, and the two across it 1.83 each on average; I2's p orbital along the axis of Vzz holds 1.86 electrons, and the two across it 1.78 each on average; I4's p orbital along the axis of Vzz holds 1.89 electrons, and the two across it 1.84 each on average. These counts move charge from anions to cations, so they compare only between sites with like neighbours, and to about 0.03 electron. In our tests an imbalance of under 0.2 electron followed the gradient poorly.", "Where the asymmetry is near 1, Vzz's sign and axis say little.", "The remaining notes are on the crystal's structure and ground state.", "The ground state's moments on plutonium are the spins alone, without the orbital moments that spin–orbit coupling brings. The real moments on plutonium, and their order, may be quite different, or they may vanish.", "The magnetic order is undecided, since the lowest states are too close to rank with confidence.", "The gap depends on the order: in r²SCAN+U and on the same k-points, another state, with opposed spins and no net moment, has a gap that is 0.12 eV wider.", "The electrons with a U may settle in several states, and this is the lowest that a search found in this cell."]}, "run_times": {"this_property": ["r²SCAN+U single point with electric field gradients (18 atoms, 81 k-points, spin-polarised): 2.5 min on 16 vCPUs (Intel Xeon).", "r²SCAN+U single point (18 atoms, 81 k-points, spin-polarised): 1.9 min on 16 vCPUs (AMD EPYC).", "Together these used 71 vCPU-minutes."]}}